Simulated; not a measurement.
{"molecule": "AlMe2(OPh)", "what": "The cross section and rate for the ionisation of dimethyl(phenoxo)aluminium by electrons, with its polarisability, in the gas", "formula": "C8H11AlO", "ligands": {"Me": "methyl", "OPh": "phenoxo"}, "about": "Each species is calculated as one molecule in vacuum, in its lowest form found. Molecules are chosen to fill series, and some have never been made.", "series": ["The ions of MMe2(OPh), in the gas", "The ions of AlMe2X, in the gas"], "method": {"structure": "The lowest form found of the neutral, a singlet, from starts that the learned potential OrbMol-v2 proposed. It was relaxed in ωB97X-D3(BJ), in PySCF.", "cross_section": "The binary-encounter-Bethe (BEB) model of Kim and Rudd (Phys. Rev. A 50, 3954), a formula with no fitted constant, on the binding and kinetic energies of Hartree–Fock orbitals from PySCF 2.15.1. Those are in def2-TZVP. The level with the largest share (98%) of the orbital that ωB97X-D3(BJ)'s ion lacks is moved to ωB97M-V's vertical ionisation energy, as is any that lies above that, and the others keep Hartree–Fock's energies, which are often too deep. The rates depend strongly on those levels, so they're rougher than the peak. It's the total over all the ions that a collision gives, but leaves out excitation followed by autoionisation. Orbitals of like energies are listed together. Atoms beyond Ne have that basis uncontracted, and SBKJC core potentials, after Huo and Kim (Chem. Phys. Lett. 319, 576). Ionisation from those cores is left out.", "on_G₀W₀'s_levels": "The same sum, on ωB97X-D3(BJ)'s orbitals in that basis, with their binding energies from PySCF's G₀W₀ (density-fitted, by analytic continuation), and with no level moved. Each estimates a band of the photoelectron spectrum, without spin–orbit coupling, though beyond about 20 eV a real band often breaks up into satellites. Levels that DFT puts deeper than 40 eV only keep DFT's energies, and are marked so. A level's make-up is Löwdin's, in the free atoms' orbitals.", "dipole_and_polarisability": "ωB97M-V without its VV10 term, in PySCF, with all electrons in x2c-TZVPPall and diffuse functions. The polarisability is the electronic part alone, from the dipole in small static fields."}, "checks_against_measurements": ["On 13 measured peak cross sections of main-group molecules (etchants, CO2 and halides of Si, Ga, Ge and Sn), BEB on Hartree–Fock's levels is off by a mean of 1.54 Å² (20.6%), and it misses the limits that were set beforehand (20% in values, 50% in their differences, and 85% of those with the right sign). Its mean signed error is -9.8%, and its largest is 3.71 Å². Its differences between related molecules are 38% off, and 10 of the 11 that are clearly not zero have the right sign. On those 13, BEB on G₀W₀'s levels is off by 22.7%, and misses the limits too. On 7 more (alcohols, oxides of nitrogen and C2H2), which are too few to judge, the two are off by 12.5% and 20.6%, or 16.1% and 19.5% with a rough value for SiMe4.", "The rates, and the cross sections away from the peak, aren't checked.", "On 240 measured photoelectron bands up to 20 eV, of 50 small closed-shell molecules with no metal (matched in order), G₀W₀ is off by a mean of 0.24 eV (1.6%) and at most 1.0 eV, which passes the limit of 3% that was set beforehand. On 58 measured first bands of closed shells, many with heavy atoms, G₀W₀ is off by a mean of 0.15 eV (1.3%) and at most 0.5 eV, which passes the limit of 3% that was set beforehand. Radicals' aren't checked.", "On 16 measured polarisabilities (of hydrides, halides, three metallocenes and OsO4), ωB97M-V is off by a mean of 0.31 Å³ (3.6%), which passes the limit of 6% that was set beforehand, as do its trends. It had no case like this one, so this counts as unchecked."], "vertical_ionisation_energy_eV": {"ωB97M-V": 8.22, "PBE0-D3(BJ)": 8.13, "r²SCAN-D4": 8.03, "B2GP-PLYP-D3(BJ)": 8.3, "CCSD(T)": 8.38}, "Hartree–Fock_orbitals_[binding_eV,kinetic_eV,electrons]": [[8.4, 33.8, 2, "moved to the ionisation energy"], [9.1, 28.0, 2], [10.9, 28.8, 2], [12.5, 44.7, 2], [12.8, 32.5, 2], [13.2, 29.6, 2], [13.9, 39.0, 2], [14.1, 43.1, 2], [14.6, 25.7, 6], [14.8, 24.5, 2], [15.8, 34.7, 2], [15.9, 39.8, 2], [16.4, 36.2, 2], [17.4, 41.0, 2], [18.0, 37.4, 2], [19.2, 36.1, 2], [22.0, 43.7, 2], [22.5, 38.8, 2], [25.0, 31.9, 4], [27.2, 44.1, 4], [30.9, 40.9, 2], [36.8, 69.1, 2], [305.5, 435.9, 16], [559.1, 794.3, 2]], "BEB_cross_section_Å²": {"10 eV": 0.526, "12 eV": 1.41, "15 eV": 3.32, "20 eV": 8.07, "30 eV": 15.1, "50 eV": 21.0, "70 eV": 22.3, "100 eV": 21.7, "200 eV": 17.2, "500 eV": 10.1, "1000 eV": 6.11}, "its_peak": {"eV": 74, "Å²": 22.3}, "BEB_rate_coefficient_for_Maxwellian_electrons_m³_per_s": {"kT = 2 eV": {"value": 7.6e-16, "with_the_methods'_highest_and_lowest_ionisation_energies": [7.2e-16, 8.1e-16]}, "kT = 3 eV": {"value": 5.2e-15, "with_the_methods'_highest_and_lowest_ionisation_energies": [5e-15, 5.4e-15]}, "kT = 5 eV": {"value": 3.1e-14, "with_the_methods'_highest_and_lowest_ionisation_energies": [3e-14, 3.1e-14]}, "kT = 10 eV": {"value": 1.5e-13, "with_the_methods'_highest_and_lowest_ionisation_energies": [1.5e-13, 1.6e-13]}}, "on_G₀W₀'s_levels": {"G₀W₀_levels_[binding_eV,kinetic_eV,electrons,make-up]": [[8.3, 38.4, 2, "80% C 2p"], [9.1, 30.0, 2, "98% C 2p"], [10.3, 31.4, 2, "74% C 2p"], [11.1, 50.8, 2, "48% O 2p, 36% C 2p"], [11.9, 33.4, 2, "64% C 2p, 20% O 2p"], [12.2, 36.2, 2, "66% C 2p"], [12.6, 42.4, 2, "56% C 2p, 23% H 1s"], [12.8, 34.2, 2, "66% C 2p"], [13.8, 26.6, 4, "60% C 2p, 36% H 1s"], [14.1, 24.9, 4, "60% C 2p, 35% H 1s"], [14.1, 37.0, 2, "55% C 2p, 31% O 2p"], [14.3, 33.3, 2, "70% C 2p, 23% H 1s"], [14.9, 36.0, 2, "57% C 2p, 24% H 1s"], [15.4, 40.8, 2, "79% C 2p"], [16.3, 39.2, 2, "39% C 2p, 24% H 1s"], [17.4, 35.4, 2, "47% C 2p, 23% O 2p"], [19.3, 44.6, 2, "43% C 2p, 26% C 2s"], [19.7, 39.4, 2, "51% C 2p, 29% C 2s"], [22.1, 32.7, 4, "52% C 2s, 38% H 1s"], [23.2, 45.1, 4, "55% C 2s, 28% C 2p"], [26.1, 41.8, 2, "65% C 2s, 21% C 2p"], [30.9, 69.2, 2, "61% O 2s"], [279.5, 435.4, 16, "99% C 1s", "DFT's"], [522.7, 793.8, 2, "100% O 1s", "DFT's"]], "BEB_cross_section_Å²": {"10 eV": 0.456, "12 eV": 1.46, "15 eV": 4.11, "20 eV": 9.71, "30 eV": 17.7, "50 eV": 24.0, "70 eV": 25.2, "100 eV": 24.3, "200 eV": 19.1, "500 eV": 11.1, "1000 eV": 6.74}, "its_peak": {"eV": 72, "Å²": 25.2}, "BEB_rate_coefficient_for_Maxwellian_electrons_m³_per_s": {"kT = 2 eV": 8.3e-16, "kT = 3 eV": 6e-15, "kT = 5 eV": 3.6e-14, "kT = 10 eV": 1.8e-13}, "agreement": "Its first level, at 8.34 eV, is 1% above ωB97M-V's vertical ionisation energy. Its peak is 13% above that on Hartree–Fock's levels, and its rate at kT = 3 eV is 15% above theirs."}, "in_ωB97M-V": {"dipole_moment_D": 1.39, "mean_polarisability_Å³": 18.5}, "atoms_in_ωB97X-D3(BJ)_Å": "Al 0.000 0.000 0.000; C 1.690 0.908 -0.315; H 1.552 1.990 -0.472; H 2.399 0.764 0.518; H 2.182 0.511 -1.221; C -0.234 -1.675 0.952; H 0.033 -1.562 2.017; H -1.272 -2.041 0.903; H 0.426 -2.461 0.548; C -2.649 2.742 -0.898; C -2.896 3.904 -1.629; C -2.165 4.186 -2.786; C -1.182 3.289 -3.208; C -0.929 2.123 -2.484; C -1.659 1.844 -1.320; O -1.439 0.713 -0.604; H -3.217 2.510 0.006; H -3.672 4.597 -1.290; H -2.362 5.098 -3.356; H -0.604 3.495 -4.114; H -0.164 1.416 -2.819", "run_times": ["ωB97X-D3(BJ) relaxations of a neutral species, with its vibrations, and its single points in four functionals and with spin–orbit coupling, and its ions at that structure, its Hartree–Fock orbitals and its dipole in small fields, in PySCF (21 atoms): 1,371 s on 8 vCPUs (AMD EPYC).", "ωB97X-D3(BJ) single points of a neutral and its cation, with the neutral's Hartree–Fock orbitals and G0W0 levels, in PySCF (21 atoms): 229 s on 8 vCPUs (AMD EPYC)."]}